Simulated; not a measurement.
{"formula": "BiNiB3O7", "space_group": "Aem2", "property": "orbital make-up of the electronic states", "method": {"name": "r²SCAN+U (U = 2.4 eV on Ni), with Löwdin's projections of the states", "program": "our DFT code", "known_error": "In our tests on eleven compounds of Cr to Ni, VASP's U, which acts on other orbitals than our DFT code's, gave the d states 1 to 9 points more of the valence edge, in one made the lowest empty state another band's, and moved the d states' centre up by up to 0.4 eV and the anion's p down by up to 0.6 in the five where those were compared, while another choice of orbitals often changes a share by 10 to 60% of itself."}, "notes": ["Our DFT code projects the states on free atoms' orbitals, made orthogonal by Löwdin's method, and our own script averages over energy, so counts and shares are approximate.", "A shell's centre is the mean energy of the middle 80% of its filled states, over all its element's atoms, and its marks are the means around their 10% and 90% points. Its count includes its share of the bonds, so a formally empty shell has one too.", "What a shell has below the lowest energy that is counted, as in the 2s bands of N, O and F, is left out, so its count can be short.", "Energies are from the valence-band top, and states are counted down to −12 eV, or −17 for Bi 6s. A shell may have gaps between its marks, so its centre is a mean and needn't be a level. Weight in a distant band can pull a mark far out, and the centre too.", "The U lowers the filled states of the shell that it acts on and raises the empty ones, so these figures depend on its size.", "The shares of the highest filled and the lowest empty state are means over any states that are degenerate with them. Those within 0.3 eV can differ, since a flatter band nearby can outweigh that state.", "The rest of the states lies in shells that aren't named, such as most elements' outer s, or in no orbital, as between the atoms. Most metals' empty p shells aren't projected on, so their neighbours' counts and shares take in part of that weight.", "These states are calculated without spin–orbit coupling, which would split Bi 6p.", "The remaining notes are on the crystal's structure and ground state.", "In our tests on oxides of divalent Mn or Ni, the gap in r²SCAN with a U was mostly too narrow, by up to 1.8 eV.", "With spin–orbit coupling a gap in r²SCAN+U is usually too narrow, so it needn't be nearer the real one than the gap without.", "r²SCAN+U can choose the wrong magnetic order, or give one to a crystal that really has none."], "caution": "The crystal's structure or ground state is in some doubt; see the notes after the results.", "structure": {"cell": {"a": 4.601, "b": 11.88, "c": 8.082}, "sites": [["Bi", "4c", 0.0448, 0.25, 0], ["Ni", "4a", 0, 0, 0.2003], ["B", "4b", 0.5, 0, 0.4455], ["B", "8d", 0.451, 0.1339, 0.6937], ["O", "4c", 0.3201, 0.25, 0.6858], ["O", "8d", 0.2417, 0.1389, 0.1899], ["O", "8d", 0.3114, 0.0729, 0.5497], ["O", "8d", 0.3224, 0.0767, 0.8427]], "relaxed_in": "r²SCAN+U (U = 2.4 eV on Ni)", "starting_structure": "a guess, made by putting other elements into another crystal's structure, and relaxing or resizing it with learned potentials"}, "values": {"filled_shells": {"Bi 6s": {"electrons_per_atom": 1.8, "centre_eV": -8.57, "lower_mark_eV": -10.4, "upper_mark_eV": -1.7}, "Bi 6p": {"electrons_per_atom": 1.3, "centre_eV": -4.13, "lower_mark_eV": -6.7, "upper_mark_eV": -1.6}, "Ni 3d": {"electrons_per_atom": 8.2, "centre_eV": -2.31, "lower_mark_eV": -5.1, "upper_mark_eV": -0.6}, "B 2p": {"electrons_per_atom": 1.0, "centre_eV": -6.14, "lower_mark_eV": -8.8, "upper_mark_eV": -3.5}, "O 2p": {"electrons_per_atom": 5.0, "centre_eV": -3.83, "lower_mark_eV": -7.9, "upper_mark_eV": -1.0}}, "shares_within_0.3_eV_of_the_valence_band_top_percent": {"O 2p": 69, "Ni 3d": 26, "Bi 6p": 1, "Bi 6s": 1, "B 2p": 1, "the rest": 2}, "shares_within_0.3_eV_of_the_conduction_band_bottom_percent": {"Bi 6p": 73, "O 2p": 14, "Ni 3d": 2, "B 2p": 1, "the rest": 10}, "shares_of_the_highest_filled_state_percent": {"O 2p": 69, "Ni 3d": 26, "Bi 6p": 1, "B 2p": 1, "the rest": 2}, "shares_of_the_lowest_empty_state_percent": {"Bi 6p": 76, "O 2p": 12, "B 2p": 1, "the rest": 10}}, "ground_state": {"method": "r²SCAN+U", "program": "our DFT code", "energy_above_hull_meV_per_atom": 0, "magnetic_order": "antiferromagnetic"}, "notes_on_the_results": {"notes": ["The remaining notes are on the crystal's structure and ground state.", "The ground state's band edges weren't searched for again with spin–orbit coupling, so its gap with that may be too wide."]}, "run_times": {"this_property": ["Our DFT code, r²SCAN+U single point with density of states (48 atoms, 4×4×4 k-mesh, 9×9×9 k-mesh for the density of states, spin-polarised): 7.0 min on 16 vCPUs (AMD EPYC)."]}}